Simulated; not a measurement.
{"formula": "Ca3Si8P14", "space_group": "P2_1/c", "property": "point defect", "of": {"defect": "Se on P's site", "site": ["P", "4e", 0.4088, 0.1031, 0.2876]}, "method": {"name": "DD-RSH-CAM supercell at one k-point, with the atoms held where r²SCAN left them after a search in PBEsol, and corrected for its size", "program": "VASP 6.6.1, with our DFT code for the band gap and the permittivities, and pydefect 0.10.1 for the correction", "known_error": "Seventeen donors' levels were 0.19 eV from measured ones on average, but the six deeper than 0.1 eV were 0.4 off and the worst 1.7."}, "notes": ["Charges from +1 to −1 were calculated, in a supercell of 100 atoms whose images lie 12.5 Å apart. There, at one mean-value k-point, away from Γ, VASP relaxed eleven defect structures with PBEsol, and then, with r²SCAN, the best at each charge that the defect held. A relaxation stops, often at its first step in the second functional, once it is predicted to gain under 4 meV more in the first or 8 meV in the second, and that gain is counted. One that runs out of steps may have up to 50 meV left. The size correction (after Kumagai and Oba) uses a static permittivity of 13.0 to 14.6 by axis. Of three sites it is on the one that is lowest at a charge of +1, by 0.70 and 0.77 eV in PBEsol. Its other charges were started only there, and on another site its levels may differ. Of the seven sites that P has, only three were calculated.", "Only the nearest neighbours are listed, so longer bonds may be left out.", "The remaining notes are on the crystal's structure and ground state.", "The gap in r²SCAN is typically 20 to 30% too narrow, by our tests."], "values": {"host_band_gap_eV": 1.56, "stable_charges": [1, -1], "further_charges_may_be_stable": true, "transition_levels": [{"charges": "+1/-1", "above_valence_band_eV": 1.17, "below_conduction_band_eV": 0.38}]}, "structure": {"cell": {"a": 12.176, "b": 13.566, "c": 6.248, "beta": 90.85}, "sites": [["Ca", "2a", 0, 0, 0], ["Ca", "4e", 0.3322, 0.1542, 0.8254], ["Si", "4e", 0.0834, 0.1872, 0.4632], ["Si", "4e", 0.111, 0.6859, 0.0417], ["Si", "4e", 0.3476, 0.5467, 0.8833], ["Si", "4e", 0.3499, 0.6879, 0.3829], ["P", "4e", 0.141, 0.0537, 0.6422], ["P", "4e", 0.1458, 0.1786, 0.129], ["P", "4e", 0.1628, 0.5471, 0.8732], ["P", "4e", 0.167, 0.6736, 0.3871], ["P", "4e", 0.4088, 0.1031, 0.2876], ["P", "4e", 0.4174, 0.5535, 0.2241], ["P", "4e", 0.4244, 0.6795, 0.7165]], "relaxed_in": "r²SCAN", "starting_structure": "a calculated one from the Materials Project"}, "ground_state": {"method": "r²SCAN", "program": "our DFT code", "energy_above_hull_meV_per_atom": 0, "magnetic_order": "none"}, "notes_on_the_results": {"notes": ["VASP then ran DD-RSH-CAM on three of the defect's structures and on the perfect cell, with the atoms held. Those are the states that were stable in r²SCAN or might become so, and the hybrid hasn't tested any other charge. The valence-band top is the perfect cell's highest level, moved by r²SCAN's step from its k-point to the true top, and the gap of 1.6 eV is DD-RSH-CAM's by our DFT code. DD-RSH-CAM's share of exact exchange falls from 100% at short range to 10% at long range, which is the inverse of the crystal's electronic permittivity, and is half way between at 0.4 Å.", "As the Fermi level rises through the gap, the defect's charge goes from +1 to −1. (+1/−1) lies 1.17 eV above the valence-band top and 0.38 eV below the conduction-band bottom. It takes more than one electron at once, but there the charge 0 lies 0.00 eV higher, so near that a negative U isn't shown.", "Counting from the valence-band top, the study from r²SCAN's energies, in HSE06's gap of 1.5 eV, has (+1/0) at 1.04 eV; (0/−1) at 1.14 eV. That puts (+1/0) 0.49 eV and (0/−1) 0.39 eV below HSE06's conduction-band bottom.", "At a charge of +1, it has 1 P at 2.33 Å and 1 Si at 2.37 Å, where P had 1 P at 2.22 Å and 1 Si at 2.25 Å. At a charge of −1, it has 1 Si at 2.27 Å, where P had 1 P at 2.22 Å and 1 Si at 2.25 Å (of which 1 P is now 3.17 Å away), and lies 0.6 Å off the site."]}, "run_times": {"this_property": ["Our DFT code, r²SCAN DFPT permittivity and Born charges with their ground state (50 atoms, 20 k-points, further k-points of its own for the field's response): 2.7 min on 16 vCPUs (AMD EPYC).", "Our DFT code, RPA@r²SCAN dielectric matrix at one q-point with its ground state (50 atoms, 2 k-points, 4,305 empty bands, 100 eV screening cutoff): 12 min on 16 vCPUs (AMD EPYC).", "Our DFT code, DD-RSH-CAM single point (50 atoms, 6 k-points): 3.0 min on 32 vCPUs (AMD EPYC).", "Our DFT code, DD-RSH-CAM's screened stand-in single point with band energies (50 atoms, 6 k-points, bands at 4 k-points): 9.6 min on 32 vCPUs (AMD EPYC).", "Our DFT code, r²SCAN single point (50 atoms, 12 k-points): 9 s on 16 vCPUs (AMD EPYC).", "Our DFT code, HSE06 single point with band energies (50 atoms, 6 k-points, bands at 4 k-points): 3.7 min on 32 vCPUs (AMD EPYC).", "Our DFT code, r²SCAN single point with band energies (50 atoms, 45 k-points, bands at 4 k-points): 20 s on 16 vCPUs (AMD EPYC).", "Our DFT code, r²SCAN DFPT Γ-point phonons, permittivity and Born charges with their ground state (50 atoms, 20 k-points, further k-points of its own for the field's response): 7.1 min on 16 vCPUs (AMD EPYC).", "pydefect, finite-size charge corrections, 12 runs: 2 to 3 s each on 4 vCPUs, summing to 25 s.", "Its runs, timed or not, include those on the perfect crystal, and the semilocal search for the defect's structures."]}}